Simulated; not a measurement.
{"formula": "CoCrO4", "space_group": "Cmcm", "property": "vacancy", "of": {"defect": "Co vacancy", "charge": 0}, "method": {"name": "r²SCAN+U (U = 2.3 eV on Co and 1 eV on Cr) supercell, relaxed in a fixed cell", "program": "dft", "known_error": ""}, "notes": ["It is in an antiferromagnetic supercell of 96 atoms that repeats every 11.2 Å.", "With a U, the energy of elemental Co has a shift that is fitted to measured formation enthalpies.", "In the compound the chemical potential of Co is at most its element's, and wherever it is lower, the vacancy costs less by as much.", "Only the neutral defect was calculated, though in a crystal with a gap a charged one may cost less.", "The remaining notes are on the crystal's structure and ground state.", "In our tests on oxides, the gap in r²SCAN with a U missed measured ones by 0.5 eV on average, and was about as often too wide as too narrow.", "r²SCAN+U can choose the wrong magnetic order, or give one to a crystal that really has none."], "structure": {"cell": {"a": 5.504, "b": 8.242, "c": 6.291}, "sites": [["Co", "4a", 0, 0, 0], ["Cr", "4c", 0, 0.359, 0.25], ["O", "8f", 0, 0.2455, 0.0418], ["O", "8g", 0.2527, 0.4753, 0.25]], "relaxed_in": "r²SCAN+U (U = 2.3 eV on Co and 1 eV on Cr)", "starting_structure": "a measured one from the Crystallography Open Database"}, "values": {"formation_energy_with_its_atom_put_in_its_element_eV": 4.66, "element_as": "Co's fitted energy", "change_of_net_moment_muB": 5.0}, "ground_state": {"method": "r²SCAN+U", "program": "dft", "energy_above_hull_meV_per_atom": 0, "magnetic_order": "antiferromagnetic"}, "notes_on_the_results": {"notes": ["Relaxing moves the nearest atoms: 6 O by 0.11 to 0.25 Å outwards.", "The crystal's gap in r²SCAN+U is 1.77 eV, and the vacancy leaves 4.0 empty states in it, about 0.9 eV above the valence band. Further empty levels lie down to about 0.1 eV under the conduction band.", "If Co's charge in the crystal is +2, as was assumed, its vacancy leaves two holes. A U can hold them on single atoms, so relaxations were started with them on chosen atoms, and with none chosen. In the lowest, they go partly to 2 Co at 3.1 Å from the empty site. The moment within those atoms' spheres is 2.9 μB, against 2.6 in the crystal. Of the three starts, two ended in that state. The start on 1 Co at 3.1 Å and 1 Co at 5.0 Å ended with them on 1 Co at 3.1 Å and 1 Co at 5.0 Å, 0.22 eV higher, and with a net moment of 3.0 μB in the cell against the lowest's 5.0. No start put a lone hole on a single anion. Other placements may be lower.", "A learned potential (PET-OMat) gave DFT its first guess, and found no other low minimum by pushing the atoms around this vacancy. Two further starting structures for DFT had a new bond between two of the vacancy's anions. Those gave no clearly lower form. Also relaxed: the same site from a starting structure with bonded anions, 3.05 eV higher (its largest move is O's 0.85 Å and its shortest new contact is O–O at 1.42 Å)."]}, "run_times": {"this_property": ["The learned potential PET-OMat, relaxations of a supercell with a vacancy (95 atoms, 1 defect position): 1.9 min on 16 vCPUs (AMD EPYC).", "r²SCAN+U relaxation in a fixed cell, 9 runs (9 k-points, spin-polarised): from 93 s (96 atoms, 5 steps) to 15 min (95 atoms, 11 steps) on 16 vCPUs (AMD EPYC), summing to 51 min.", "r²SCAN+U single point (24 atoms, 36 k-points, spin-polarised): 27 s on 4 vCPUs (AMD EPYC).", "r²SCAN+U single point, 2 runs (spin-polarised): 13 s (24 atoms, 64 k-points) and 1.8 min (95 atoms, 16 k-points) on 16 vCPUs (AMD EPYC).", "r²SCAN+U relaxation in a fixed cell, with its SCF unconverged (95 atoms, 9 k-points, spin-polarised, 4 steps): 61 min on 16 vCPUs (AMD EPYC).", "Together these used 31 vCPU-hours.", "Its runs, timed or not, include those on the perfect crystal, but not any shared ones behind its element's energy."]}}